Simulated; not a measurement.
{"formula": "Ti4Ni2Ga5", "space_group": "P2/m", "property": "magnetic ground state among collinear orders", "method": {"name": "r²SCAN", "program": "dft", "known_error": "On metals with no moment on V to Ni or in an f shell in our tests, it told rightly whether a magnet has a net moment or is an antiferromagnet in 4 of 7, gave moments to 7 of 18 that have no magnetic order, and made weak magnets' moments several times too large. Its competing phases and elements may have used any of our builds. Put on one zero, their energies agreed within 0.13 meV per atom in nine of ten, but about one magnetic run in fifty ended in another state."}, "notes": ["The moments are spins alone, and a site's is that within a sphere whose radius is about 0.4 of its atom's shortest bond.", "A label such as Ti1 counts that element's sites, in the structure's order.", "Plain r²SCAN's moments in the antiferromagnetic metals that we tested were about right where the measured ones are large, but 1 to 2 μB too high where those are about 2 μB or less. Plain r²SCAN also gives moments, small or large, to many metals that have no magnetic order."], "caution": "Some of these results are doubtful; see the notes after them.", "values": {"magnetic_order": "antiferromagnetic", "kind_of_order_is_decided_in_this_method": true, "net_moment_μB_per_formula_unit": 0.0, "site_moments_μB": {"Ti1": [0.39, -0.39], "Ti2": [0.3, -0.3], "Ni": [0.26, -0.26]}, "list_of_orders": [{"order": "spins opposed in all of the Ti2–Ti2 pairs at 3.32 Å, all of the Ti1–Ti1 pairs at 3.39 Å and all at 3.51 Å (0.1 μB on Ni)", "energy_meV_per_magnetic_atom": -4.1}, {"order": "spins opposed in all of the Ti1–Ti1 pairs at 3.39 Å and all at 3.51 Å (0.3 μB on only half of the Ti and 0.1 μB on Ni)", "energy_meV_per_magnetic_atom": -3.0}, {"order": "spins opposed in all of the Ti2–Ti2 pairs at 3.32 Å, all of the Ti1–Ti1 pairs at 3.39 Å and none at 3.51 Å (0.2 μB on Ti and 0.1 μB on Ni)", "energy_meV_per_magnetic_atom": -2.7}, {"order": "the ground state's order (spins opposed in all of the Ti2–Ti2 pairs at 3.32 Å, none of the Ti1–Ti1 pairs at 3.39 Å and all at 3.51 Å)", "energy_meV_per_magnetic_atom": -2.4}, {"order": "no moments", "energy_meV_per_magnetic_atom": 0}]}, "structure": {"cell": {"a": 6.639, "b": 2.887, "c": 8.522, "beta": 94.5}, "sites": [["Ti", "2m", 0.2542, 0, 0.5557], ["Ti", "2m", 0.3297, 0, 0.1262], ["Ni", "2n", 0.4324, 0.5, 0.3617], ["Ga", "1b", 0, 0.5, 0], ["Ga", "2n", 0.0547, 0.5, 0.3116], ["Ga", "2n", 0.32, 0.5, 0.8425]], "relaxed_in": "r²SCAN", "starting_structure": "a calculated one from the Alexandria database"}, "ground_state": {"method": "r²SCAN", "program": "dft", "energy_above_hull_meV_per_atom": 60}, "notes_on_the_results": {"notes": ["By their coarse meshes of k-points, the list's energies can be several meV off.", "Spins are parallel out to 2.89 Å, and opposed in all of the Ti2–Ti2 pairs at 3.24 Å and in all of the Ti1–Ti1 pairs at 3.43 Å. Only some starts reach its moments, and DFT often gives such a metal moments that the real one lacks, so this one's may not be real.", "This is the lowest state found from 21 collinear starts. The list's distances and energies, per Ti or Ni atom, are from rougher runs with fewer k-points, on the structure relaxed from parallel spins. With the two compared states relaxed and with the full k-points, this state lies 9.3 meV per Ti or Ni atom below the state without moments. The order that is lowest in the list ends 1.2 meV per Ti or Ni atom above this one."]}}